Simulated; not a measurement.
{"formula": "Zr4CuAu", "space_group": "P4/mmm", "property": "orbital make-up of the electronic states", "method": {"name": "r²SCAN, with Löwdin's projections of the states", "program": "our DFT code", "known_error": "In our tests on 61 crystals, our DFT code and VASP agreed within 0.05 eV on a centre and 1 point on a share nine times in ten, but another choice of orbitals often changes a share by 10 to 60% of itself, and typically moves a centre by 0.1 eV, or by 0.3 for an early metal's d and 0.7 for a metal's p."}, "notes": ["Our DFT code projects the states on free atoms' orbitals, made orthogonal by Löwdin's method, and our own script averages over energy, so counts and shares are approximate.", "A shell's centre is the mean energy of the middle 80% of its filled states, over all its element's atoms, and its marks are the means around their 10% and 90% points. Its count includes its share of the bonds, so a formally empty shell has one too.", "Energies are from the Fermi level, and states are counted down to −12 eV, or −17 for Zr 4d. A shell may have gaps between its marks, so its centre is a mean and needn't be a level. Weight in a distant band can pull a mark far out, and the centre too.", "Densities of states are of both spins, and are converged to about 5%, except beside narrow peaks and in dips. Those at the Fermi level are averaged over about 0.1 eV, so beside a steep edge they take in its tail.", "The rest of the states lies in shells that aren't named, such as most elements' outer s, or in no orbital, as between the atoms. Most metals' empty p shells aren't projected on, so their neighbours' counts and shares take in part of that weight.", "These states are calculated without spin–orbit coupling, which would split Au 5d."], "structure": {"cell": {"a": 3.258, "c": 11.437}, "sites": [["Zr", "2g", 0, 0, 0.3343], ["Zr", "2h", 0.5, 0.5, 0.1477], ["Cu", "1a", 0, 0, 0], ["Au", "1d", 0.5, 0.5, 0.5]], "relaxed_in": "r²SCAN", "starting_structure": "a calculated one from the Open Quantum Materials Database"}, "values": {"filled_shells": {"Zr 4d": {"electrons_per_atom": 3.1, "centre_eV": -1.68, "lower_mark_eV": -4.4, "upper_mark_eV": -0.5}, "Cu 3d": {"electrons_per_atom": 9.7, "centre_eV": -3.44, "lower_mark_eV": -3.9, "upper_mark_eV": -2.5}, "Au 5d": {"electrons_per_atom": 9.6, "centre_eV": -5.35, "lower_mark_eV": -6.0, "upper_mark_eV": -3.9}}, "states_at_the_fermi_level_per_eV_per_atom": 0.58, "mean_states_per_eV_per_atom_in_ranges_from_the_fermi_level": {"−1.5 to 0 eV": 1.01, "−0.3 to 0 eV": 0.41, "0 to 0.3 eV": 0.78, "0 to 1.5 eV": 1.01}, "shares_at_the_fermi_level_percent": {"Zr 4d": 68, "Cu 3d": 3, "Au 5d": 1, "the rest": 27}, "states_at_the_fermi_level_per_eV_per_atom_of_its_element": {"Zr 4d": 0.6, "Cu 3d": 0.12, "Au 5d": 0.051}}, "ground_state": {"method": "r²SCAN", "program": "our DFT code", "energy_above_hull_meV_per_atom": 17, "magnetic_order": "none"}, "notes_on_the_results": {"notes": ["Within 1.5 eV of the Fermi level the density of states, per eV and atom and averaged over about 0.1 eV, is highest (1.54) at −1.30 eV. It stays above half of that from −1.53 to −0.48 eV, which reaches beyond those 1.5 eV. Within 1.5 eV of the Fermi level it is lowest (0.35) at −0.25 eV."]}, "run_times": {"this_property": ["Our DFT code, r²SCAN single point with density of states (6 atoms, 363 k-points, 2,400-point k-mesh for the density of states): 38 s on 4 vCPUs (AMD EPYC)."]}}